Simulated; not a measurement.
{"formula": "SrBi2Ta2O9", "space_group": "Aea2", "property": "effective masses", "method": {"name": "r²SCAN without spin–orbit coupling or phonons, as the bare bands' conductivity masses, averaged over each edge's carriers at 300 K", "program": "The DFT code and BoltzTraP2 26.3.1", "known_error": "We have no test on bands as narrow as its holes', whose masses depend strongly on the functional, and whose real carriers often hop as small polarons, while in our tests the electrons' masses of 12 semiconductors were 8% off HSE06's."}, "notes": ["A carrier's mass is the harmonic mean over directions.", "The distance to the next band is the least at one k-point, among the states within 0.1 eV of the edge.", "Values are capped at 50 mₑ. A heavier mass is only rough, and the interpolation's noise can make it far too light.", "Coordinates of k are in the reciprocal axes of the conventional cell."], "values": {"electron_mass_mₑ": 0.51, "electron_masses_by_direction_mₑ": {"along c": 0.33, "along a": 0.35, "along b": "over 50"}, "electron_density_of_states_mass_mₑ": 1.1, "effective_density_of_conduction_states_at_300_K_per_cm3": 2.9e+19, "conduction_bottom_at": "Γ", "distance_to_the_next_conduction_band_eV": 0.1, "hole_mass_mₑ": 3.3, "hole_masses_by_direction_mₑ": {"along a": 2.2, "along c": 2.5, "along b": 21}, "hole_density_of_states_mass_mₑ": 8.5, "effective_density_of_valence_states_at_300_K_per_cm3": 6.2e+20, "valence_top_at": "zone-boundary point k = (0.5, 0.5, 0.5)", "distance_to_the_next_valence_band_eV": 0.0}, "structure": {"cell": {"a": 5.554, "b": 25.159, "c": 5.585}, "sites": [["Sr", "4a", 0, 0, 0], ["Bi", "8b", 0.0064, 0.2003, 0.1081], ["Ta", "8b", 0.0004, 0.0833, 0.5016], ["O", "4a", 0, 0, 0.4866], ["O", "8b", 0.0113, 0.158, 0.477], ["O", "8b", 0.2385, 0.424, 0.7305], ["O", "8b", 0.2406, 0.0744, 0.7507], ["O", "8b", 0.2455, 0.2501, 0.8035]], "relaxed_in": "r²SCAN", "starting_structure": "a calculated one from the Alexandria database"}, "ground_state": {"method": "r²SCAN", "program": "dft", "energy_above_hull_meV_per_atom": 5, "magnetic_order": "none"}, "notes_on_the_results": {"notes": ["Electrons, whose edge lies at Γ: 0.33 mₑ along c, 0.35 along a and 20000 along b, with a harmonic mean of 0.51. Their density-of-states mass, with all bands and valleys, is 1.09 mₑ. At the edge's own wavevector, the next band lies 0.11 eV higher. Among the states within 0.1 eV of the edge, that vertical distance falls to about 0.10 eV.", "Two bands meet at the valence top.", "The remaining notes are on the crystal's structure and ground state.", "The crystal lies 5 meV per atom above another structure of this formula, a measured one (COD 1525918) in space group Cmc2_1.", "Without spin–orbit coupling, a wide gap in r²SCAN of an oxide of Bi is typically within about 10% of the measured edge of absorption."]}, "run_times": {"this_property": ["r²SCAN single point with band energies, 6 runs (28 atoms, 32 k-points): from 23 s (bands at 35 k-points) to 1.9 min (bands at 320 k-points) on 16 vCPUs (AMD EPYC), summing to 8.8 min.", "r²SCAN single point with band energies (28 atoms, 32 k-points, bands at 2 k-points): 51 s on 4 vCPUs (AMD EPYC).", "BoltzTraP2, band interpolation and Boltzmann transport (28 atoms, 8 bands, 700 irreducible k-points): 17 s on 4 vCPUs (AMD EPYC).", "Together these used 2.4 vCPU-hours."]}}